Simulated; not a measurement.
{"formula": "AcNiTcO6", "space_group": "P312", "property": "magnetic ground state among collinear orders", "method": {"name": "r²SCAN+U (U = 2.4 eV on Ni)", "program": "dft", "known_error": "On oxides and halides with a U in our tests, it told rightly whether a magnet has a net moment or is an antiferromagnet in 158 of 184, missed measured ordered moments by 0.3 μB on average, and gave an order to 10 of 11 that really have none."}, "notes": ["The moments are spins alone, and a site's is that within a sphere whose radius is about 0.4 of its atom's shortest bond.", "The values with spin–orbit coupling rest on a further run, with no atom moved and the spins started along c. All the others leave it out.", "In our tests on oxides of divalent Mn or Ni, the gap in r²SCAN with a U was mostly too narrow, by up to 1.8 eV."], "caution": "Some of these results are doubtful; see the notes after them.", "structure": {"cell": {"a": 5.215, "c": 5.225}, "sites": [["Ni", "1a", 0, 0, 0], ["Ac", "1d", "1/3", "2/3", 0.5], ["Tc", "1e", "2/3", "1/3", 0], ["O", "6l", 0.3545, 0.0603, 0.7942]], "relaxed_in": "r²SCAN+U (U = 2.4 eV on Ni)", "starting_structure": "a calculated one from the Alexandria database"}, "values": {"magnetic_order": "ferromagnetic", "kind_of_order_is_decided_in_this_method": false, "net_moment_μB_per_formula_unit": 2.0, "magnetisation_T": 0.19, "site_moments_μB": {"Ni": 1.64, "O": 0.04}, "with_spin_orbit": {"sizes_of_spin_moments_μB": {"Ni": 1.64}, "net_spin_moment_μB_per_formula_unit": 2.0}, "without_it_on_the_same_k_points": {"sizes_of_spin_moments_μB": {"Ni": 1.64}, "net_spin_moment_μB_per_formula_unit": 2.0}, "list_of_orders": [{"order": "parallel spins", "energy_meV_per_magnetic_atom": 0}, {"order": "spins opposed in 1/4 of the Ni–Ni pairs at 5.22 Å", "energy_meV_per_magnetic_atom": 0.1}, {"order": "spins opposed in half of the Ni–Ni pairs at 5.22 Å", "energy_meV_per_magnetic_atom": 0.5}, {"order": "spins opposed in 5/8 of the Ni–Ni pairs at 5.22 Å", "energy_meV_per_magnetic_atom": 0.6}]}, "ground_state": {"method": "r²SCAN+U", "program": "dft", "energy_above_hull_meV_per_atom": 51}, "notes_on_the_results": {"notes": ["By their coarse meshes of k-points, the list's energies can be several meV off.", "The lowest orders that were compared lie within 1 meV per magnetic atom of each other, so in this method the crystal would order only below about 10 K, if at all, unless other pairs of spins couple more strongly.", "The magnetic order is undecided, since the lowest states are too close to rank with confidence. One of them has opposed spins and no net moment, and the values are for another.", "This is the lowest state found from six collinear starts. The list's distances and energies, per Ni, are from rougher runs with fewer k-points, on the structure relaxed from parallel spins. With the full k-points, and relaxed only where that promised a gain, the best other state lies 0.1 meV per Ni higher. The gap depends on the order: in r²SCAN+U and on the same k-points, another state, with opposed spins and no net moment, has a gap that is 0.11 eV wider. In the rougher runs, an opposed order at +0.7 meV per Ni has a gap in r²SCAN+U that is 0.17 eV wider than parallel spins'. The list leaves out further states, from +0.7 up.", "The electrons with a U may settle in several states, and this is the lowest that a search found in this cell."]}}